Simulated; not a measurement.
{"formula": "Rb2KBi2Cl9", "space_group": "P321", "property": "band gap", "method": {"name": "HSE06, without phonons or spin–orbit coupling, but for the values that name the coupling", "program": "dft", "known_error": "In our tests on 56 compounds of Tl, Pb or Bi, HSE06 without spin–orbit coupling missed the measured gap by 0.5 eV on average, and was usually too wide."}, "notes": ["HSE06's band edges were sought on its k-mesh, at points where the ground state's bands lie at or near their edges, and where its own levels pointed to a narrower gap. So a place that symmetry doesn't fix is usually taken from those bands, and is only rough.", "The change that spin–orbit coupling makes to the gap is from HSE06 made self-consistent with it.", "In our tests on 16 gaps under 4 eV, HSE06 with the coupling was 0.2 eV narrower than measured on average, and it can be 1 eV narrower in an ionic crystal.", "Coordinates of k are in the reciprocal axes of the conventional cell."], "structure": {"cell": {"a": 7.452, "c": 9.341}, "sites": [["Rb", "2d", "1/3", "2/3", 0.356], ["K", "1a", 0, 0, 0], ["Bi", "2d", "1/3", "2/3", 0.815], ["Cl", "3e", 0.4168, 0, 0], ["Cl", "6g", 0.1271, 0.7925, 0.6641]], "relaxed_in": "r²SCAN+rVV10", "starting_structure": "a calculated one, made by putting other elements into a structure from the Materials Project or the Crystallography Open Database and relaxing it with the learned potential PET-OMat"}, "values": {"band_gap_eV": 4.09, "gap_type": "indirect, but nearly direct", "valence_top_at": "Γ", "conduction_bottom_at": "near k = (0, 0.22, 0.39)", "least_direct_gap_eV": 4.11, "least_direct_gap_at": "Γ", "band_gap_with_spin_orbit_eV": 2.9, "gap_type_with_spin_orbit": "indirect", "least_direct_gap_with_spin_orbit_eV": 3.1}, "ground_state": {"method": "r²SCAN+rVV10", "program": "dft", "energy_above_hull_meV_per_atom": 44, "band_gap_eV": 3.63, "band_gap_with_spin_orbit_eV": 2.47, "magnetic_order": "none"}, "run_times": {"this_property": ["HSE06 single point with band energies, 2 runs (14 atoms, 18 k-points): 43 s (bands at 2 k-points) and 45 s (bands at 3 k-points) on 16 vCPUs (Intel Xeon).", "HSE06+SOC single point with band energies (14 atoms, 18 k-points, bands at 2 k-points): 92 s on 32 vCPUs (AMD EPYC).", "Together these used 73 vCPU-minutes."]}}